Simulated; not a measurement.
{"formula": "TiAsSe", "space_group": "Immm", "property": "orbital make-up of the electronic states", "method": {"name": "r²SCAN, with Löwdin's projections of the states", "program": "our DFT code", "known_error": "In our tests on 61 crystals, our DFT code and VASP agreed within 0.05 eV on a centre and 1 point on a share nine times in ten, but another choice of orbitals often changes a share by 10 to 60% of itself, and typically moves a centre by 0.1 eV, or by 0.3 for an early metal's d and 0.7 for a metal's p."}, "notes": ["Our DFT code projects the states on free atoms' orbitals, made orthogonal by Löwdin's method, and our own script averages over energy, so counts and shares are approximate.", "A shell's centre is the mean energy of the middle 80% of its filled states, over all its element's atoms, and its marks are the means around their 10% and 90% points. Its count includes its share of the bonds, so a formally empty shell has one too.", "Energies are from the Fermi level, and states are counted down to −17 eV. A shell may have gaps between its marks, so its centre is a mean and needn't be a level. Weight in a distant band can pull a mark far out, and the centre too.", "Densities of states are of both spins, and are converged to about 5%, except beside narrow peaks and in dips. Those at the Fermi level are averaged over about 0.1 eV, so beside a steep edge they take in its tail.", "The rest of the states lies in shells that aren't named, such as most elements' outer s, or in no orbital, as between the atoms. Most metals' empty p shells aren't projected on, so their neighbours' counts and shares take in part of that weight.", "These states are calculated without spin–orbit coupling, which would split Se 4p."], "values": {"filled_shells": {"Ti 3d": {"electrons_per_atom": 2.8, "centre_eV": -2.18, "lower_mark_eV": -6.6, "upper_mark_eV": -0.5}, "As 4s": {"electrons_per_atom": 1.7, "centre_eV": -10.99, "lower_mark_eV": -13.2, "upper_mark_eV": -5.8}, "As 4p": {"electrons_per_atom": 3.5, "centre_eV": -3.31, "lower_mark_eV": null, "upper_mark_eV": -1.0}, "Se 4p": {"electrons_per_atom": 4.5, "centre_eV": -3.26, "lower_mark_eV": -5.5, "upper_mark_eV": -1.3}}, "states_at_the_fermi_level_per_eV_per_atom": 0.16, "mean_states_per_eV_per_atom_in_ranges_from_the_fermi_level": {"−1.5 to 0 eV": 0.54, "−0.3 to 0 eV": 0.29, "0 to 0.3 eV": 0.11, "0 to 1.5 eV": 0.51}, "shares_at_the_fermi_level_percent": {"Ti 3d": 55, "As 4p": 24, "Se 4p": 19, "the rest": 2}, "states_at_the_fermi_level_per_eV_per_atom_of_its_element": {"Ti 3d": 0.26, "As 4s": 0.002, "As 4p": 0.11, "Se 4p": 0.087}}, "structure": {"cell": {"a": 3.492, "b": 5.086, "c": 12.191}, "sites": [["Ti", "4i", 0, 0, 0.3703], ["As", "4g", 0, 0.2432, 0], ["Se", "4j", 0.5, 0, 0.2116]], "relaxed_in": "r²SCAN", "starting_structure": "a calculated one from the Alexandria database"}, "ground_state": {"method": "r²SCAN", "program": "our DFT code", "energy_above_hull_meV_per_atom": 20, "magnetic_order": "none"}, "notes_on_the_results": {"notes": ["Part of As 4p lies far down, among the s bands, which pull its lower mark down to −7.8 eV, so that isn't given as a value.", "Within 1.5 eV of the Fermi level the density of states, per eV and atom and averaged over about 0.1 eV, is highest (1.41) at +1.20 eV. Within 1.5 eV of the Fermi level it is lowest (0.10) at +0.20 eV."]}, "run_times": {"this_property": ["Our DFT code, r²SCAN single point with density of states (6 atoms, 11×11×11 k-mesh, 20×20×20 k-mesh for the density of states): 36 s on 16 vCPUs (AMD EPYC)."]}}